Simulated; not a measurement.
{"material": "amorphous Ge₁₈Se₄₉Te₂₂S₁₁", "family": "selector and phase-change alloys", "design": {"base": "Se", "second": "S", "second_percent": 11, "third": "Te", "third_percent": 22, "fourth": "Ge", "fourth_percent": 18}, "nominal_atomic_percent": {"Ge": 18.0, "S": 11.0, "Se": 49.0, "Te": 22.0}, "method": "One cell of this glass, which learned potentials quenched from the melt and DFT then relaxed. One cell's values scatter about the glass's. The melts were cooled under a load, which was chosen to bring six trial glasses near their measured densities. So fast a quench leaves more disorder than a real glass has, and the composition may really crystallise or unmix. VASP then calculated the cells in r²SCAN+rVV10 at one k-point, without spin. A cell counts as relaxed if no force is over 0.15 eV/Å. A learned potential proposes how the ions follow a strain or a field, and directions in which it slides are pinned. That can leave one cell's modulus a fifth too high. The moduli are Voigt's averages, an upper bound. Neighbours are counted within 0.4 Å of the sum of their covalent radii but not across four-membered rings, and their means are over the atoms. The mean bond length averages each kind of bond's median. The formation energy is from the elements' crystals and molecules, whose runs had their own cutoff and k-meshes, with no correction. The electrons' responses are plain r²SCAN's. The spectrum is of independent electrons on a finer mesh, with the empty bands raised by HSE06's shift. Tauc's line is fitted where α is 100,000 to 400,000 per cm. The index is at 1550 nm, from that spectrum alone. The index leaves out the defects' absorption, below the Tauc gap or under 0.25 eV in r²SCAN. A nearly gapless cell's index can be a fifth from the others'.", "check_against_measurements": {"summary": "Against measurements on chalcogenide films and glasses, this method's mean error, and its root-mean-square error in a change, were: density 3% low and 4% (32 cases, and 1 with no value); Young's modulus 14% low and 20% (32 cases); index 7% high and 11% (18 cases); dielectric constant κ 4% high and 24% (8 cases, and 2 with no value); Tauc gap 22% low and 29% (27 cases). Over amorphous materials of all sorts, they were 1% high and 2% for 50 bond lengths, and 1% high and 13% for 53 coordination numbers. Between like materials the Tauc gap did no better than predicting no change. There were too few cases to judge dielectric constant κ. No formation energy or thermal conductivity was compared.", "properties": {"density": {"bar": "met", "least_change_taken_as_resolved": "10%"}, "Young's modulus": {"bar": "missed, with an error in a change of 20%, against a bar of 13% and 44% for predicting no change", "least_change_taken_as_resolved": "22%"}, "refractive index": {"bar": "missed, with an error in a change of 11%, against a bar of 3.5% and 22% for predicting no change", "least_change_taken_as_resolved": "13%"}, "mean bond length": {"bar": "missed, with an error in a change of 2.7% among films, against a bar of 2% and 22% for predicting no change", "least_change_taken_as_resolved": "4%"}, "mean coordination number": {"bar": "missed, with an error in a change of 13% (15% among films), against a bar of 10% and 69% for predicting no change", "least_change_taken_as_resolved": "17%"}}, "failed": {"Tauc gap, between like materials": "an error in a change of 29%, against a bar of 9% and 24% for predicting no change"}}, "atoms_in_the_cell": {"Ge": 18, "S": 11, "Se": 49, "Te": 22}, "density_g_per_cm3": 4.459, "youngs_modulus_gpa": 15.645, "mean_coordination": 2.46, "mean_bond_length_angstrom": 2.445, "formation_energy_ev_per_atom": -0.074, "static_dielectric_constant": 12.698, "refractive_index": 2.916, "tauc_gap_ev": 1.233, "bulk_modulus_gpa": 12.831, "shear_modulus_gpa": 6.032, "electronic_dielectric_constant": 8.059, "hse06_gap_between_levels_at_gamma_ev": 0.989, "failures": [], "structure_from_the_learned_potential": {"cubic_cell_side_angstrom": 14.66, "positions_angstrom": {"Ge": [[2.754, 6.621, 6.528], [13.711, 1.717, 8.505], [14.651, 8.383, 12.501], [1.754, 3.973, 8.977], [0.111, 10.443, 10.237], [4.282, 10.069, 0.43], [3.867, 0.173, 13.428], [13.709, 12.986, 2.622], [14.203, 12.78, 8.489], [12.496, 14.413, 5.888], [2.074, 4.364, 3.659], [0.799, 13.994, 0.328], [12.72, 6.807, 0.119], [7.39, 2.152, 3.993], [2.28, 2.318, 1.347], [4.29, 11.324, 3.16], [9.684, 14.291, 13.531], [4.217, 3.393, 11.362]], "S": [[13.116, 3.428, 9.783], [7.914, 5.501, 1.263], [8.398, 14.466, 1.739], [12.805, 7.12, 12.558], [12.454, 1.867, 6.64], [1.192, 13.697, 2.519], [2.71, 4.688, 12.428], [10.665, 7.083, 0.848], [4.142, 1.187, 0.733], [1.438, 12.104, 9.501], [10.934, 13.188, 7.019]], "Se": [[5.7, 9.815, 4.452], [5.174, 7.96, 1.267], [3.255, 1.209, 11.383], [11.466, 1.179, 13.89], [4.428, 7.337, 8.089], [12.988, 10.753, 8.7], [0.55, 1.654, 14.536], [14.142, 10.703, 12.499], [13.76, 10.974, 3.882], [9.575, 14.094, 11.195], [1.888, 9.935, 7.08], [10.404, 6.565, 4.131], [2.665, 4.647, 1.364], [2.366, 12.993, 13.516], [6.521, 2.541, 6.153], [10.376, 10.274, 13.036], [3.835, 5.042, 5.119], [4.229, 10.016, 12.736], [7.524, 4.839, 8.653], [14.162, 8.3, 1.204], [1.341, 7.758, 14.354], [9.611, 5.535, 6.022], [6.11, 14.028, 13.008], [0.851, 5.679, 7.592], [12.449, 6.938, 8.835], [5.535, 11.915, 1.21], [1.023, 8.256, 10.349], [7.005, 14.489, 3.413], [4.405, 14.261, 8.146], [4.112, 4.038, 9.077], [9.487, 12.469, 5.513], [7.469, 9.679, 7.599], [6.583, 5.377, 3.005], [5.399, 12.748, 6.626], [1.364, 1.826, 8.019], [13.461, 4.546, 0.188], [1.907, 1.995, 3.675], [6.342, 3.828, 12.194], [13.086, 14.452, 9.745], [0.845, 4.277, 11.204], [6.585, 11.454, 10.824], [10.269, 2.93, 12.88], [5.774, 3.199, 2.636], [1.911, 8.439, 5.269], [2.472, 10.294, 1.966], [9.656, 2.695, 3.73], [0.028, 13.537, 6.302], [14.623, 5.44, 4.073], [13.34, 12.921, 0.254]], "Te": [[9.736, 12.019, 0.139], [7.757, 11.979, 8.602], [8.188, 0.996, 7.345], [8.787, 6.05, 10.659], [9.901, 9.945, 5.138], [8.375, 8.686, 13.337], [7.18, 6.463, 6.795], [10.137, 8.022, 9.348], [10.181, 4.845, 2.076], [7.214, 8.825, 2.654], [6.439, 0.584, 9.407], [11.713, 4.667, 8.051], [13.31, 3.834, 2.638], [7.478, 0.997, 14.413], [7.316, 8.953, 10.789], [9.565, 1.926, 10.506], [4.502, 9.942, 7.594], [3.695, 7.479, 12.309], [3.603, 13.27, 4.705], [11.956, 0.042, 3.388], [11.661, 9.912, 2.937], [5.739, 6.129, 13.784]]}}, "structure_relaxed_by_dft": {"cubic_cell_side_angstrom": 14.589, "positions_angstrom": {"Ge": [[2.702, 6.568, 6.503], [13.624, 1.742, 8.435], [0.039, 8.236, 12.386], [1.727, 3.873, 8.907], [0.149, 10.373, 10.171], [4.343, 9.889, 0.405], [3.921, 0.047, 13.491], [13.639, 12.868, 2.619], [14.158, 12.747, 8.424], [12.411, 14.369, 5.883], [2.113, 4.287, 3.704], [0.888, 13.791, 0.348], [12.668, 6.553, 14.51], [7.426, 2.107, 4.218], [2.339, 2.186, 1.424], [4.305, 11.1, 3.189], [9.642, 14.466, 13.328], [4.081, 3.33, 11.472]], "S": [[13.121, 3.561, 9.609], [7.893, 5.21, 1.331], [8.475, 0.129, 1.745], [12.821, 6.911, 12.3], [12.333, 1.903, 6.6], [1.224, 13.505, 2.561], [2.607, 4.539, 12.549], [10.532, 6.575, 0.435], [4.141, 0.919, 0.951], [1.453, 12.084, 9.471], [10.847, 13.176, 7.052]], "Se": [[5.632, 9.514, 4.481], [5.228, 7.77, 1.271], [3.212, 1.086, 11.494], [11.414, 1.421, 13.841], [4.319, 7.348, 8.179], [12.953, 10.717, 8.625], [0.675, 1.537, 14.469], [14.03, 10.541, 12.422], [13.612, 10.777, 3.746], [9.26, 14.553, 10.996], [1.796, 9.925, 7.044], [10.598, 6.692, 3.584], [2.817, 4.505, 1.43], [2.463, 12.75, 13.497], [6.503, 2.523, 6.356], [10.291, 10.239, 13.083], [3.874, 5.009, 5.152], [4.155, 9.76, 12.675], [7.585, 4.937, 8.523], [13.875, 8.223, 1.06], [1.274, 7.648, 14.334], [9.745, 6.255, 5.692], [6.2, 13.954, 13.092], [0.833, 5.646, 7.58], [12.422, 7.072, 8.446], [5.61, 11.714, 1.278], [1.074, 8.189, 10.223], [7.103, 14.423, 3.421], [4.401, 14.411, 7.779], [4.066, 3.921, 9.153], [9.376, 12.551, 5.528], [7.392, 9.828, 7.629], [6.626, 5.288, 3.098], [5.487, 12.574, 6.582], [1.322, 1.78, 7.836], [13.684, 4.409, 0.1], [1.874, 1.918, 3.75], [6.314, 3.728, 12.082], [12.966, 14.39, 9.643], [0.422, 3.949, 10.897], [6.323, 11.384, 10.801], [10.163, 3.196, 12.977], [5.774, 3.095, 2.871], [1.87, 8.396, 5.252], [2.514, 10.068, 1.954], [9.667, 2.79, 4.192], [0.024, 13.473, 6.213], [14.587, 5.404, 3.97], [13.3, 12.845, 0.246]], "Te": [[9.706, 12.166, 0.039], [7.621, 12.129, 8.7], [8.189, 1.168, 7.682], [8.92, 6.045, 10.519], [9.76, 10.032, 5.25], [8.187, 8.796, 13.332], [6.579, 6.648, 7.031], [10.246, 8.138, 9.387], [10.209, 4.563, 2.058], [7.228, 8.657, 2.652], [6.132, 0.42, 9.482], [11.492, 5.102, 7.169], [13.349, 3.731, 2.535], [7.42, 1.228, 14.356], [7.306, 8.966, 10.713], [9.687, 2.519, 10.485], [4.462, 10.095, 7.434], [3.645, 7.041, 12.386], [3.611, 13.098, 4.682], [11.879, 0.016, 3.37], [11.337, 10.003, 2.946], [5.85, 5.935, 13.707]]}}, "run_times": ["melt and quench on a learned NEP in LAMMPS, and an anneal on PET-MAD-S 1.6, 6 runs (100 atoms): 700 to 916 s each on 4 vCPUs (AMD EPYC, Intel Xeon).", "r²SCAN+rVV10 relaxation in VASP, 6 runs (100 atoms): 911 to 3,600 s each on 16 vCPUs (AMD EPYC, Intel Xeon).", "r²SCAN response to a field in VASP, 3 runs (100 atoms): 2,298 to 3,176 s each on 16 vCPUs (AMD EPYC, Intel Xeon).", "r²SCAN+rVV10 force constants in VASP, 3 runs (100 atoms): 703 to 890 s each on 16 vCPUs (AMD EPYC, Intel Xeon).", "r²SCAN+rVV10 elastic constants in VASP, 6 runs (100 atoms): 1,011 to 1,523 s each on 16 vCPUs (AMD EPYC, Intel Xeon).", "HSE06 levels in VASP, 4 runs (100 atoms): 265 to 299 s each on 16 vCPUs (AMD EPYC).", "r²SCAN optical spectrum in VASP, 4 runs (100 atoms): 673 to 1,048 s each on 16 vCPUs (AMD EPYC, Intel Xeon).", "r²SCAN response to a field in VASP, with no result: 131 s on 16 vCPUs (AMD EPYC)."]}